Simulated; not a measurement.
{"step": "Ru(tmm)(CO)* → Ru(tmm)* + CO*", "abbreviations": {"tmm": "trimethylenemethane, C4H6"}, "face": "Ru(10-11)", "about": "Part of a network of reactions for the thermal atomic layer deposition of Ru on itself. The slab was cut from the crystal at rev-vdW-DF2's lattice (a = 2.711, c = 4.276 Å), and is 6.5 Å thick, with its lowest 50% of atoms held. In rev-vdW-DF2 its surface energy is 10% above that of the lowest face that was tried, (0001). In rev-vdW-DF2's tests of this slab with Cl, CO and an adatom, a finer k-mesh than the energies' moved an energy of adsorption by up to 0.02 eV (1.0%), a wider cell (where the site was the same) by 0.008 eV (0.4%), and more held layers by 0.09 eV (4.8%), where the percentages are of those energies' mean size.", "method": "Plane-wave PAW DFT in our DFT code. rev-vdW-DF2 made the structures and vibrations, from starts that learned potentials proposed, and r²SCAN+rVV10, optB88-vdW and RPBE are single points on those structures. optB88-vdW is close kin to rev-vdW-DF2, so their agreement shows little, and RPBE has no dispersion, so it binds large fragments too weakly. A star marks what is adsorbed. Each fragment is alone in its cell on a clean face, where a film that grows is crowded and rough. Energies are electronic, with no zero-point energy unless they say so. The slab is Ru56, with its lowest 28 atoms held, in a cell of 0.93 nm² by 25 Å, with a dipole correction. Its k-mesh is 2×2 shifted for structures and 3×3 for energies, which are extrapolated from a Gaussian smearing of 0.2 eV. Each energy had a search for lower electronic states. rev-vdW-DF2's also tested for a magnet, and the other methods have spin only where it found one. Wavenumbers are with the slab held still, so by the reduced mass the stretch of a bond to one of its atoms is too low, by up to about half where that atom is much the lighter. Reactants and products are each at their lowest found, and apart, from runs that aren't among those timed here. Atoms count as bonded within 1.22 times the sum of their covalent radii plus 0.1 Å, and hollows of different stacking aren't told apart.", "search": "The learned potential PET-MAD began 18 scans and 40 guesses with the bonds half made, and refined the lowest, which it also tried at 24 other places. Another learned potential climbed from 32 copies of the lowest tops. DFT tried 3 of the lowest paths, and a lower one may exist. Moves between sites and conformers are taken to be faster than the step. One calculator jumped between all these structures, which is the likely cause of any warning on its trajectory's energy.", "known_errors": ["Against 15 barriers of small molecules on Ru, Rh, Ir and NiAl, derived from measurements (three are those of functionals that match molecular beams, one of them RPBE), the mean absolute error was 0.41 eV (46% of the mean size) in rev-vdW-DF2, 0.50 (55%) in r²SCAN+rVV10, 0.35 (39%) in optB88-vdW and 0.16 (18%) in RPBE. On average rev-vdW-DF2 put the 7 from the gas 0.56 eV (77%) too low, the 5 splittings on the surface 0.29 eV (31%) too low and the 3 recombinations 0.28 eV (22%) too high. In rev-vdW-DF2, 29 differences between them of over 0.2 eV (0.87 on average) were 58% off, and 86% had the right sign. So rev-vdW-DF2 missed our pass mark (0.2 eV and 25%, with differences under 50% off and 85% right in sign). RPBE met it. Trends between faces are barely tested. No measured case had a halogen, a precursor or a large ligand, or was on Mo or a silicide.", "In all 26 whole reactions that were checked against tabulated enthalpies (of metal halides, carbonyls and RuO₄), all four methods put the way from the gaseous precursor to the film too far uphill, by a mean 1.6 to 1.9 eV a molecule (47% to 57% of the mean size). Their spread doesn't show this error, and how it's shared among the steps is unknown.", "A random 162 steps were searched again on PET-MAD alone, about three times as hard and from another seed. In rev-vdW-DF2 its top was over 0.1 eV lower (about 14% of a typical barrier) in 24, and that much higher in 11. Only 10 of the lower ones were converged saddles that lead to the products, and those were at most 0.5 eV lower.", "As a test of the program alone, VASP made r²SCAN+rVV10 single points on the same structures for 1099 steps of smaller fragments without spin. Its barriers differed from our DFT code's by a mean 0.004 eV (0.6% of their mean size), and by at most 0.03."], "outcome": "The top is a saddle that was converged on DFT's forces, with a negative curvature along its mode. DFT relaxations from its two sides gave the structures before and after it. Those could stop at 0.05 eV/Å, so either may be a shelf and no true minimum.", "top_above_the_reactants_eV": {"rev-vdW-DF2": 0.2, "r²SCAN+rVV10": 0.22, "optB88-vdW": 0.11, "RPBE": 0.09, "range": "0.13 eV, 84% of their mean size (0.11 eV without RPBE)"}, "reaction_energy_eV": {"rev-vdW-DF2": -0.11, "r²SCAN+rVV10": -0.15, "optB88-vdW": -0.09, "RPBE": -0.12, "range": "0.06 eV, 51% of their mean size (0.06 eV without RPBE)", "signs": "agree"}, "rates": {"about": "By transition-state theory, at kT/h over the highest in free energy of the top and the two sides, with no tunnelling, diffusion or count of equivalent paths. Where two fragments meet, a constant is per site, and is to be multiplied by both coverages. The adsorbate's atoms vibrate harmonically on a rigid slab, with imaginary modes and those under 50 cm⁻¹ raised to that, which understates the entropy of what is loosely bound.", "°C": [200, 300, 400], "forward": {"rev-vdW-DF2_zero_point_change_to_the_top_eV": 0.0, "rev-vdW-DF2_prefactor_over_the_top_at_300_°C_per_s": "6.9e+12", "log10_rate_constant_per_s": {"rev-vdW-DF2": [10.7, 11.1, 11.3], "r²SCAN+rVV10": [10.5, 10.9, 11.2], "optB88-vdW": [11.6, 11.8, 12.0], "RPBE": [11.8, 12.0, 12.2], "range": [1.3, 1.1, 1.0], "range_without_RPBE": [1.1, 0.9, 0.8]}}, "backward": {"rev-vdW-DF2_zero_point_change_to_the_top_eV": 0.0, "rev-vdW-DF2_prefactor_over_the_top_at_300_°C_per_s": "5.9e+12", "log10_rate_constant_per_s": {"rev-vdW-DF2": [9.4, 10.0, 10.4], "r²SCAN+rVV10": [8.8, 9.5, 10.0], "optB88-vdW": [10.6, 11.0, 11.3], "RPBE": [10.6, 11.0, 11.2], "range": [1.8, 1.5, 1.3], "range_without_RPBE": [1.8, 1.5, 1.3]}}}, "in_rev-vdW-DF2": {"apart": {"Ru(tmm)(CO)*": "Ru to 4 Ru; C to 2 Ru (×3); C to 1 Ru", "Ru(tmm)*": "Ru to 4 Ru; C to 1 Ru (×2); C to 2 Ru", "CO*": "C to 4 Ru"}, "along_the_path": {"before": {"eV_against_the_top_on_the_structures_mesh": -0.12, "parting_Ru1–C12_Å": 2.08, "bonded": "Ru to 5 Ru; C to 1 Ru (×3); C to 2 Ru"}, "top": {"eV_against_the_top_on_the_structures_mesh": 0.0, "parting_Ru1–C12_Å": 2.28, "bonded": "Ru to 5 Ru; C to 2 Ru; C to 1 Ru (×3)"}, "after": {"eV_against_the_top_on_the_structures_mesh": -0.07, "parting_Ru1–C12_Å": 3.16, "bonded": "Ru to 5 Ru; C to 1 Ru (×4)"}}, "at_the_top": {"bonds_to_the_slab_Å": {"Ru1–Ru(s)": [2.35, 2.38, 2.8, 2.94, 2.99], "C2–Ru(s)": [2.19, 2.51], "C5–Ru(s)": [2.27], "C6–Ru(s)": [2.14], "C12–Ru(s)": [1.92]}, "own_bonds_Å": {"C2–C5": 1.45, "C5–C6": 1.47, "Ru1–C9": 2.15, "C5–C9": 1.47, "Ru1–C12": 2.28, "C12–O13": 1.18}, "bader_charge_e": -0.65, "bader_charges_e": {"Ru1": 0.24, "C2": -0.21, "C5": -0.06, "C6": -0.17, "C9": -0.19, "C12": 0.67, "O13": -1.1}, "work_function_eV": {"clean": 5.2, "with_it": 4.75}, "d_band_centre_of_the_bonded_atoms_when_clean_eV": -1.38, "largest_move_of_a_slab_atom_Å": 0.2, "wavenumbers_cm-1": "68i 73 92 102 109 135 155 185 267 337 368 374 391 406 416 449 570 584 624 691 808 903 915 970 991 1001 1019 1256 1279 1365 1380 1394 1785 2712 2911 2924 2993 3000 3045", "structure_Å": "Ru1 0.00 0.00 1.49; C2 3.94 -0.23 1.88; H3 4.99 0.17 1.87; H4 3.89 -1.22 2.34; C5 2.93 0.74 2.23; C6 3.22 2.18 2.11; H7 2.56 2.82 2.70; H8 4.28 2.42 2.30; C9 1.66 0.28 2.82; H10 1.74 -0.70 3.32; H11 1.18 1.03 3.47; C12 -2.10 0.72 2.02; O13 -2.38 0.54 3.15; Ru(s) 0.44 -1.55 -0.26; Ru(s) 0.46 1.44 -0.31; Ru(s) 2.61 -0.09 0.15; Ru(s) -2.17 -1.49 0.06; Ru(s) -2.13 1.27 0.18; Ru(s) 5.30 -0.09 -0.22; Ru(s) 2.72 2.70 0.10"}}, "run_times": ["a search for a fragment's poses with the learned potential PET-MAD (69 atoms): 526 s on 16 vCPUs (Intel Xeon).", "a search for a step's saddles with the learned potential PET-MAD (69 atoms): 545 s on 16 vCPUs (AMD EPYC).", "rev-vdW-DF2 search for a saddle and its ends in our DFT code, with the learned potential PET-MAD choosing the steps, 2 runs (69 atoms): 1,815 to 2,011 s each on 16 vCPUs (Intel Xeon).", "rev-vdW-DF2 relaxation of a slab in our DFT code (56 atoms): 27 s on 16 vCPUs (AMD EPYC).", "rev-vdW-DF2 single point on a slab in our DFT code, with a search for lower electronic states, 3 runs (56 to 69 atoms): 19 to 531 s each on 16 vCPUs (AMD EPYC, Intel Xeon).", "r²SCAN+rVV10 single point on a slab in our DFT code, with a search for lower electronic states, 2 runs (56 to 69 atoms): 107 to 244 s each on 16 vCPUs (AMD EPYC, Intel Xeon).", "optB88-vdW single point on a slab in our DFT code, with a search for lower electronic states, 2 runs (56 to 69 atoms): 68 to 76 s each on 16 vCPUs (Intel Xeon).", "RPBE single point on a slab in our DFT code, with a search for lower electronic states, 2 runs (56 to 69 atoms): 29 to 42 s each on 16 vCPUs (AMD EPYC, Intel Xeon).", "searches for saddles and their ends with a learned potential, and not DFT (69 atoms): 24 s on one shared H100.", "rev-vdW-DF2 force constants of an adsorbate by finite differences in our DFT code, 3 runs (69 atoms): 528 to 1,117 s each on 16 vCPUs (Intel Xeon)."]}